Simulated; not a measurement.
{"formula": "CuAuGa2O4", "space_group": "P-6m2", "property": "Raman spectrum", "method": {"name": "harmonic modes at Γ, from force constants, Born charges and Raman tensors by perturbation theory in r²SCAN, with Placzek's formula for a powder's areas at 532 nm and 300 K, off resonance", "program": "The DFT code, with our own scripts for the modes, their symmetries and their areas", "known_error": "In our tests on 40 insulators, half of 110 measured Raman lines were met within 1.4%, and nine in ten within 7%; the line of largest area was the one that is measured strongest in 8 of 10 crystals (whose spectra we took from memory), and no efficiency was set against a measured one."}, "notes": ["Strongest means of largest area. Widths aren't calculated, and a narrow line may stand taller.", "Only a few kinds of bond are examined in naming a mode's motion, so it may also stretch others.", "Copper's filled 3d levels lie too high in r²SCAN, which often makes the gap far too narrow, so the electrons' response may be several times too large.", "Stability away from Γ wasn't calculated.", "The values leave out spin–orbit coupling.", "The remaining notes are on the crystal's structure and ground state.", "r²SCAN binds monovalent Cu in oxides too weakly against divalent Cu and the metal, by about 0.1 eV for each Cu atom in our test against measurement. So it makes Cu₂O unstable against CuO and Cu, though the real one is stable.", "r²SCAN puts Cu's and Ag's filled d levels too high, so such a compound's gap is typically 0.8 to 1.5 eV too narrow, and can close."], "caution": "Some of these results are doubtful; see the notes after them.", "values": {"lines_allowed_by_symmetry": 10, "strongest_line_cm-1": 671, "strongest_line_percent_of_area": 68, "strongest_line_efficiency_1e-9_per_cm_per_sr": 210, "total_efficiency_1e-9_per_cm_per_sr": 300, "lines": [{"frequency_cm-1": 50, "symmetry": "E″", "area_percent_of_strongest": 20, "kinetic_energy_and_motion": "Ga 71%, O 29%"}, {"frequency_cm-1": 74, "symmetry": "E′", "area_percent_of_strongest": 2, "kinetic_energy_and_motion": "Au 55%, Cu 24%, Ga 15%"}, {"frequency_cm-1": 124, "symmetry": "E′", "area_percent_of_strongest": "<1", "kinetic_energy_and_motion": "Cu 60%, Ga 32%"}, {"frequency_cm-1": 222, "symmetry": "A1′", "area_percent_of_strongest": 16, "kinetic_energy_and_motion": "Ga 85%"}, {"frequency_cm-1": 360, "symmetry": "E″", "area_percent_of_strongest": 3, "kinetic_energy_and_motion": "O 82%, Ga 18%"}, {"frequency_cm-1": 373, "symmetry": "E″", "area_percent_of_strongest": "<1", "kinetic_energy_and_motion": "O 90%"}, {"frequency_cm-1": 382, "symmetry": "E′", "area_percent_of_strongest": "<1", "kinetic_energy_and_motion": "O 81%, Ga 17%"}, {"frequency_cm-1": 394, "symmetry": "E′", "area_percent_of_strongest": "<1", "kinetic_energy_and_motion": "O 94%"}, {"frequency_cm-1": 671, "symmetry": "A1′", "area_percent_of_strongest": 100, "kinetic_energy_and_motion": "O 90%"}, {"frequency_cm-1": 717, "symmetry": "A1′", "area_percent_of_strongest": 5, "kinetic_energy_and_motion": "O 96%; stretches Cu–O"}], "optical_modes_by_where_symmetry_allows_them": {"Raman": "3A1′ + 3E″", "infrared": "4A2″", "Raman and infrared": "4E′"}, "mean_electronic_permittivity": 6.48}, "structure": {"cell": {"a": 2.986, "c": 11.879}, "sites": [["Cu", "1a", 0, 0, 0], ["Au", "1d", "1/3", "2/3", 0.5], ["Ga", "2i", "2/3", "1/3", 0.2402], ["O", "2g", 0, 0, 0.1556], ["O", "2h", "1/3", "2/3", 0.3236]], "relaxed_in": "r²SCAN", "starting_structure": "a calculated one from the Open Quantum Materials Database"}, "ground_state": {"method": "r²SCAN", "program": "dft", "energy_above_hull_meV_per_atom": 77, "magnetic_order": "none"}, "notes_on_the_results": {"notes": ["In the vibration at 671 cm⁻¹, with the largest move of an atom taken as 0.1 Å, the first-order changes of length include −0.01 to +0.06 Å for Ga–O (1.99 Å long) and −0.10 Å for Au–O (2.10 Å long).", "For the three strongest lines, the sites with at least 15% of the kinetic energy are: O2 (88%) in the A1′ line at 671 cm⁻¹; Ga (71%) in the E″ line at 50 cm⁻¹; Ga (85%) in the A1′ line at 222 cm⁻¹. An element's sites are numbered in the structure's order.", "With a least direct gap of only 1.81 eV in r²SCAN, the Raman strengths are rough, and in our test a gap of 1.2 eV gave ZnO the wrong strongest line. They grow fast as a gap narrows, so any error in the gap shows in them, and a laser of 2.33 eV that is near the real gap, or above it, gives other strengths, by resonance.", "Polar modes are given at their transverse frequencies, with only the Raman area that is scattered within about 15 cm⁻¹ of those. Their longitudinal and oblique waves scatter at other frequencies, up to 757 cm⁻¹, and are left out of the lines, the total and the shares."]}, "run_times": {"this_property": ["r²SCAN DFPT Γ-point phonons, permittivity and Born charges with their ground state (8 atoms, 243 k-points, further k-points of its own for the field's response): 52 s on 16 vCPUs (Intel Xeon).", "r²SCAN DFPT Raman tensors and χ⁽²⁾ with their ground state (8 atoms, 128 k-points, 676-point k-mesh for the density and further k-points of its own for the field's response): 1.9 min on 16 vCPUs (Intel Xeon).", "Together these used 43 vCPU-minutes."]}}